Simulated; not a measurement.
{"formula": "Li2AgOsCl8", "space_group": "P-1", "property": "band gap", "method": {"name": "HSE06, without phonons or spin–orbit coupling", "program": "dft", "known_error": "In our one test on a magnet of a 4d or 5d metal HSE06's gap was about 2 eV wider than the measured one, and in 44 magnetic insulators of 3d metals it missed by 0.7 eV on average."}, "notes": ["Whether the gap is direct is judged in the zone of the magnetic cell, which is twice as large as the crystal's primitive cell and folds its bands.", "Spin–orbit coupling, which is left out, may change this gap.", "The remaining notes are on the crystal's structure and ground state.", "The magnetic orders were compared without spin–orbit coupling, which is strong on Os, and can change which is lowest.", "r²SCAN+rVV10 can choose the wrong magnetic order, or give one to a crystal that really has none."], "values": {"band_gap_eV": 0.75, "gap_type": "indirect", "least_direct_gap_eV": 0.81, "band_gap_with_spin_orbit_eV": null}, "structure": {"cell": {"a": 6.087, "b": 6.198, "c": 7.961, "alpha": 68.82, "beta": 87.77, "gamma": 74.4}, "sites": [["Li", "2i", 0.451, 0.3219, 0.1838], ["Ag", "1a", 0, 0, 0], ["Os", "1b", 0, 0, 0.5], ["Cl", "2i", 0.0664, 0.2743, 0.2232], ["Cl", "2i", 0.1118, 0.2068, 0.6542], ["Cl", "2i", 0.3695, 0.7651, 0.5241], ["Cl", "2i", 0.3934, 0.7419, 0.0721]], "relaxed_in": "r²SCAN+rVV10", "starting_structure": "a calculated one from the Alexandria database"}, "ground_state": {"method": "r²SCAN+rVV10", "program": "dft", "energy_above_hull_meV_per_atom": 42, "band_gap_eV": 0.29, "band_gap_with_spin_orbit_eV": 0.21, "magnetic_order": "antiferromagnetic"}, "notes_on_the_results": {"notes": ["HSE06 with spin–orbit coupling isn't set up here for magnets. The change that the coupling makes in r²SCAN+rVV10 would leave a gap of 0.67 eV, but what it does to this partly filled shell there needn't hold in HSE06."]}, "run_times": {"this_property": ["HSE06 single point with band energies, 3 runs (24 atoms, 18 k-points, bands at 7 k-points, spin-polarised): 83 to 96 s each on 32 vCPUs (Intel Xeon), summing to 4.5 min.", "PBEsol+U single point, 6 runs (24 atoms, 8 k-points, spin-polarised): 27 to 33 s each on 4 vCPUs (Intel Xeon), summing to 3.2 min.", "PBEsol+U search for the lowest filling of the orbitals (24 atoms, 8 k-points, spin-polarised, light settings): 54 s on 4 vCPUs (Intel Xeon).", "Together these used 2.6 vCPU-hours."]}}